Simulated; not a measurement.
{"formula": "MoS2", "space_group": "P6_3/mmc", "property": "a dopant's or impurity's charge states, levels and formation energy", "of": {"defect": "P on S's site"}, "series": ["Guests on S's site in MoS2 (P6_3/mmc)", "P on S's site in different crystals"], "results": {"r²SCAN+rVV10": {"method": {"name": "r²SCAN+rVV10 supercell at one k-point, searched from several starting structures in PBEsol, corrected for its size, and set against HSE06's band edges, with the energies of the states that are stable or nearly so from a larger supercell of 114 atoms at four k-points", "program": "VASP 6.6.1 for the supercells and the alignment of the band edges, and our DFT code for the host's permittivities, gap in HSE06 and competing phases, with our own scripts for the search, the relaxations and the size correction", "known_error": "As it's run here, 23 levels of single acceptors were 0.20 eV from measured ones on average, or 48% of their mean depth, and mostly too deep. It gave no value for 1 more, which may be the harder ones. The tests of the method as it's run here weren't blind: the calculation, and our rules for which values count, were refined after results on those cases had been seen, though nothing was fitted to them. With earlier builds and no larger supercell, a blind test missed our pass mark on 15 acceptors, whose depths were 0.20 eV from measured ones on average (75% of the mean depth), and mostly too large. Formation energies were checked only for 8 interstitial 3d metals in Si, and were 0.43 eV (16%) from measured ones on average, and mostly too low.", "formation_energies": "They are VASP's, all shifted by under 0.01 eV, which is our DFT code's difference from it on single points at a charge of −1, each with its own elements. That is because VASP's PAW files here are lighter."}, "values": {"host_band_gap_in_HSE06_eV": 1.48, "stable_charges": [0, -1], "transition_levels": [{"charges": "0/-1", "rests_on": "a hydrogen-like model with r²SCAN's band mass", "above_valence_band_eV": 0.09, "below_conduction_band_eV": 1.39, "kind": "shallow acceptor"}], "formation_energy_with_fermi_level_at_valence_band_top_eV": {"0": 1.27, "-1": 1.36}, "formation_energy_with_fermi_level_in_mid_gap_eV": 0.62, "growth_for_these_energies": {"favours_the_defect": "most", "chemical_potentials_from_elements_at_0_K_eV": {"P": -0.28, "S": -0.91}, "in_equilibrium_with": ["solid MoP₂ from the Materials Project"]}}, "bader_charges": {"method": "Bader's partition of r²SCAN+rVV10's density in our DFT code, on VASP's structures and spins, in units of e. They are usually much smaller than formal charges.", "by_the_cell's_charge": {"−1": {"guest": -0.49, "atom_that_it_replaces": -0.66, "nearest_neighbours": [{"element": "Mo", "count": 3, "mean_charge": 1.22, "in_the_perfect_crystal": 1.32}]}}}, "second_code": {"method": "Our DFT code repeated the stable states in r²SCAN+rVV10 as single points on VASP's structures and spins, with its own PAW files and its own energies of the elements. It then searched each for a lower electronic state, with the spin free and the atoms held. The structures, the band edges, any change in a larger supercell and any hydrogen-like estimate are taken from the first calculation, so those aren't checked.", "formation_energy_from_the_elements_in_mid_gap": {"VASP_eV": 1.24, "dft_eV": 1.24, "difference_as_percent": 0.0}, "search_by_charge": {"−1": "It found no state more than 0.05 eV lower."}}}, "HSE06": {"method": {"name": "HSE06 supercell at one k-point, with the atoms relaxed from where r²SCAN+rVV10 left them after a search in PBEsol, and corrected for its size, with r²SCAN+rVV10's changes of energy in a larger supercell of 114 atoms at four k-points", "program": "Our DFT code, after the semilocal runs in VASP 6.6.1, with our own scripts for the search, the relaxations and the size correction", "known_error": "As it's run here, 22 levels of single acceptors were 0.12 eV from measured ones on average, or 29% of their mean depth. It gave no value for 2 more, which may be the harder ones. The tests of the method as it's run here weren't blind: the calculation, and our rules for which values count, were refined after results on those cases had been seen, though nothing was fitted to them."}, "values": {"host_band_gap_eV": 1.35, "stable_charges": [0, -1], "transition_levels": [{"charges": "0/-1", "rests_on": "a hydrogen-like model with r²SCAN's band mass", "above_valence_band_eV": 0.09, "below_conduction_band_eV": 1.26, "kind": "shallow acceptor"}]}}, "DD-RSH-CAM": {"method": {"name": "DD-RSH-CAM supercell at one k-point, with the atoms relaxed from where r²SCAN+rVV10 left them after a search in PBEsol, and corrected for its size, with r²SCAN+rVV10's changes of energy in a larger supercell of 114 atoms at four k-points", "program": "Our DFT code, after the semilocal runs in VASP 6.6.1, with our own scripts for the search, the relaxations and the size correction", "known_error": "As it's run here, 20 levels of single acceptors were 0.53 eV from measured ones on average, or 122% of their mean depth, and mostly too deep. We count that as a miss. It gave no value for 4 more, which may be the harder ones. The tests of the method as it's run here weren't blind: the calculation, and our rules for which values count, were refined after results on those cases had been seen, though nothing was fitted to them."}, "values": {"host_band_gap_eV": 1.38, "stable_charges": [0, -1], "transition_levels": [{"charges": "0/-1", "above_valence_band_eV": 0.09, "below_conduction_band_eV": 1.28, "doubt": "Its hole may be widely spread, which in so small a cell makes it too deep"}]}}}, "agreement": "The functionals r²SCAN+rVV10, HSE06 and DD-RSH-CAM agree that this defect can turn negative (an acceptor level), and that it is stable at a charge of 0 and −1. A level counts here however deep it is, and needn't dope the crystal. The one level that can be compared is (0/−1): r²SCAN+rVV10, HSE06 and DD-RSH-CAM put it 6%, 7% and 7% of the way up their gaps, and differ by 1% of the gap. In r²SCAN+rVV10 and HSE06 it is taken as shallow, with a hydrogen-like model's depth. These results aren't independent: the hybrids start from r²SCAN+rVV10's structures and spins, or from each other's, and try no other charge, and r²SCAN+rVV10 takes HSE06's band edges.", "formation_energy_from_the_elements_in_mid_gap": {"about": "The guest comes from its element at 0 K, and any atom that it replaces returns to its own, so no compound limits their chemical potentials. The Fermi level is in the middle of HSE06's gap, and each method has its own lowest charge there. The elements have r²SCAN's structures and magnetic orders in each method, but for weak moments and moves worth under 0.05 eV, and any change that r²SCAN found in a larger supercell is added in each. Unless it's noted otherwise, the r²SCAN and rev-vdW-DF2 values are VASP's, shifted by our DFT code's difference from it on single points in r²SCAN. The HSE06 value comes from the same code and supercells as its levels, with no dispersion forces. The rev-vdW-DF2 value comes from single points in VASP on r²SCAN's structures and spins, at each charge within 0.5 eV of the lowest in r²SCAN. HSE06's and rev-vdW-DF2's formation energies haven't been checked against measurements.", "r²SCAN+rVV10": {"program": "VASP, shifted towards our DFT code", "charge": -1, "energy_eV": 1.24}, "HSE06": {"program": "our DFT code", "charge": -1, "energy_eV": 1.11, "by_charge_with_fermi_level_at_valence_band_top_eV": {"−1": 1.78}}, "rev-vdW-DF2": {"program": "VASP, shifted towards our DFT code", "charge": -1, "energy_eV": 1.13}, "agreement": {"on_the_sign": "they agree", "spread_eV": 0.13, "spread_as_percent_of_the_mean_size": 11}}, "explaining_quantities": {"about": "These are for the first supercell, and the charges that came out stable, except those whose energy is only an estimate. Each functional relaxes from the last one's structure, and stops once it's predicted to gain under 8 meV more (16 in r²SCAN, after its first step), so distances may be a few hundredths of an Å off its own minimum, or still the last one's. One k-point can split bonds that should be equal, by as much as 6% for a soft centre in a narrow gap, and so a splitting of that size doesn't show a real distortion. A guest's move off its site may be false too. Orbitals are Kohn–Sham ones at the supercell's one k-point, which misses the band edges, and count from that functional's own valence-band top with no correction for the cell's charge, so they aren't transition levels. The nearest atoms needn't all be bonded.", "host_band_edges_on_r²SCAN+rVV10's_structure_with_the_mean_potentials_aligned": {"r²SCAN+rVV10": {"valence_band_top_eV": 0.0, "conduction_band_bottom_eV": 1.02}, "HSE06": {"valence_band_top_eV": -0.29, "conduction_band_bottom_eV": 1.19}}, "host_static_permittivity_in_r²SCAN_principal_values": [5.8, 14.8, 14.8], "r²SCAN+rVV10": {"moments_and_shares": "within VASP's atomic spheres", "nearest_atoms_of_the_replaced_atom_Å": {"Mo": [2.4, 2.4, 2.4]}, "by_charge": {"-1": {"no_atom_moved_in_this_functional": true, "nearest_atoms_Å": {"Mo": [2.44, 2.45, 2.45]}, "guest_off_its_site_Å": 0.08, "largest_move_of_a_host_atom_Å": 0.02, "the_cell's_moment_μB": 0, "highest_filled_orbital": {"eV": 0.0, "percent_on_the_guest": 6}, "lowest_empty_orbital": {"eV": 1.29, "percent_on_the_guest": 0}}}}, "HSE06": {"moments_and_shares": "Hirshfeld's and Voronoi's, in our DFT code", "nearest_atoms_of_the_replaced_atom_Å": {"Mo": [2.39, 2.39, 2.39]}, "by_charge": {"-1": {"no_atom_moved_in_this_functional": true, "nearest_atoms_Å": {"Mo": [2.43, 2.44, 2.44]}, "guest_off_its_site_Å": 0.08, "largest_move_of_a_host_atom_Å": 0.02, "the_cell's_moment_μB": 0, "highest_filled_orbital": {"eV": -0.01, "percent_on_the_guest": 9}, "lowest_empty_orbital": {"eV": 1.66, "percent_on_the_guest": 0}}}}, "DD-RSH-CAM": {"moments_and_shares": "Hirshfeld's and Voronoi's, in our DFT code", "nearest_atoms_of_the_replaced_atom_Å": {"Mo": [2.39, 2.39, 2.39]}, "by_charge": {"0": {"no_atom_moved_in_this_functional": true, "nearest_atoms_Å": {"Mo": [2.4, 2.42, 2.42]}, "guest_off_its_site_Å": 0.07, "largest_move_of_a_host_atom_Å": 0.04, "the_cell's_moment_μB": 1, "moment_on_the_guest_μB": 0.11, "highest_filled_orbital": {"eV": -0.23, "percent_on_the_guest": 7}, "lowest_empty_orbital": {"eV": 0.3, "percent_on_the_guest": 11}}, "-1": {"no_atom_moved_in_this_functional": true, "nearest_atoms_Å": {"Mo": [2.43, 2.44, 2.44]}, "guest_off_its_site_Å": 0.08, "largest_move_of_a_host_atom_Å": 0.02, "the_cell's_moment_μB": 0, "highest_filled_orbital": {"eV": 0.0, "percent_on_the_guest": 9}, "lowest_empty_orbital": {"eV": 1.67, "percent_on_the_guest": 0}}}}}, "structure": {"host": {"relaxed_in": "r²SCAN+rVV10", "relaxed_by": "our DFT code", "cell": {"a": 3.173, "c": 12.436}, "sites": [["Mo", "2c", "1/3", "2/3", 0.25], ["S", "4f", "1/3", "2/3", 0.6249]], "starting_structure": "a measured one from the Crystallography Open Database"}, "defect_in_r²SCAN+rVV10": {"supercell_vectors_Å": [[9.52, 0.0, 0.0], [4.76, 8.244, 0.0], [0.0, 0.0, 12.436]], "the_16_nearest_atoms_from_the_guest_by_charge_Å": {"-1": [["Mo", -1.58, -0.91, 1.63], ["Mo", 1.59, -0.91, 1.63], ["Mo", 0.0, 1.83, 1.63], ["S", 3.16, 0.0, 0.07], ["S", -1.58, -2.74, 0.07], ["S", 1.58, 2.74, 0.07], ["S", -3.17, 0.0, 0.07], ["S", 1.58, -2.74, 0.07], ["S", -1.59, 2.74, 0.07], ["S", 0.0, 0.0, 3.17], ["S", -1.58, -0.91, -3.03], ["S", 1.59, -0.91, -3.03], ["S", 0.0, 1.83, -3.03], ["Mo", 0.0, -3.67, 1.62], ["Mo", -3.18, 1.84, 1.62], ["Mo", 3.18, 1.84, 1.62]]}}}, "notes": {"on all the methods": ["Charges from +1 to −1 were calculated, in a supercell of 54 atoms whose images lie 9.5 Å apart. There, at one mean-value k-point, away from Γ, VASP relaxed 21 defect structures with PBEsol, and then, with r²SCAN+rVV10, the best at each charge that the defect held. A relaxation stops, often at its first step in the second functional, once it is predicted to gain under 4 meV more in the first or 8 meV in the second (16 after its first step), and that gain is counted. One that runs out of steps may have up to 50 meV left. The size correction (after Kumagai and Oba) uses a static permittivity of 5.8 to 14.8 by axis. That correction takes the crystal as uniform, and served for the search's comparisons of sites, structures and spins in PBEsol and r²SCAN+rVV10, and for relaxation energies. For the formation energies and levels it was then replaced, in each functional and supercell, by a like correction for a Gaussian charge in a stack of dielectric slabs, one for each layer, with 0.7 Å of vacuum between them and the same overall permittivities. That includes a dipole across the nearest gap between layers, whose size was matched to the far atoms' potentials. None of the tests against measurements used the slabs. Of the structures in PBEsol, 12 began from random distortions, at charges of +1, 0 and −1. Where PBEsol left other forms near the best there, the lowest few were relaxed in r²SCAN+rVV10 too. That stage found no clearly lower state that is counted.", "Each layer's mean position in its plane was held, since in a supercell one defect can make whole layers slide, as it couldn't in a large crystal.", "Only the nearest neighbours are listed, so longer bonds may be left out.", "Every value leaves out spin–orbit coupling, which in r²SCAN+rVV10 hardly changes the host's gap.", "The host was relaxed with its symmetry kept. On a coarser k-mesh that both codes took, VASP's gap with the supercell's PAW files differs from our DFT code's in HSE06 by +0.013 eV (+0.9%), and in DD-RSH-CAM by +0.011 eV (+0.7%).", "DD-RSH-CAM's share of exact exchange comes from the electronic permittivity in r²SCAN, and wasn't made self-consistent. Fitted to the screening in the random-phase approximation on r²SCAN's bands, its inverse range is 1.39 Å⁻¹.", "The search can still miss a lower structure. In 91 settled defects of a random sample, twelve further random starting structures at each charge that they held lowered the least energy at some Fermi level by over 0.1 eV in 11, in r²SCAN's first supercell. The median of those falls was 0.4 eV (17% of the gap), and the largest 1.9 eV. Counting unstable charges too, 27 of 424 states fell by over 0.1 eV. This record's values include no such further random structures.", "To scale any error here, 0.1 eV is 6.8% of this crystal's gap in HSE06. The tests and other runs of ours that the methods' notes cite mostly used earlier builds of the programs."], "on r²SCAN+rVV10": ["Aligned by the mean electrostatic potential, HSE06's valence-band top lies 0.29 eV below r²SCAN+rVV10's, and its conduction-band bottom 0.17 eV above r²SCAN+rVV10's, whose gap is 1.02 eV with the supercell's settings. Unless it is said below, a deep level stays put while those edges move, so its depth changes by that edge's shift.", "With r²SCAN+rVV10, VASP also relaxed the states that are stable or nearly so in a larger supercell, of 114 atoms whose images lie 13.8 Å apart, and corrected them likewise. That changed their energies by −0.01 eV at +1, +0.02 eV at 0 and +0.01 eV at −1. In that cell they and the perfect crystal were last relaxed with four k-points in place of one, which by itself changed their energies by up to 0.01 eV, except that a state with a trapped or a widely spread carrier kept one, and takes that change from a state without it. The results include those changes, while the structures are the first cell's. Any other charge takes the change of the nearest one that was repeated. Counting from the valence-band top, the first cell alone gave (0/−1) shallow, about 0.086 eV from the valence-band top by a hydrogen-like model.", "The level (0/−1) is shallow: no deeper state of its hole was found by a search that began in PBEsol, and a hydrogen-like model with a calculated band mass of 0.74 free-electron masses binds it by roughly 0.086 eV.", "At a charge of −1, it has 3 Mo at 2.45 Å, where S had 3 Mo at 2.40 Å.", "With the Fermi level at the valence-band top, the formation energy is 1.70 eV at a charge of +1. By these runs that charge is never stable, and in a larger cell the defect may not keep it.", "With the Fermi level less than 0.12 eV below the conduction-band bottom its energy is below zero, so it would form until it had pushed the Fermi level back.", "The chemical potentials rest on energies at 0 K in r²SCAN+rVV10, by our DFT code, of the elements, the host and any competing phases, each relaxed within its symmetry and searched for lower magnetic states in small cells. Those phases were picked from lists of known and predicted crystals by earlier calculations and learned potentials' estimates, so one may have been missed. Unmeasured cells that seem to be only the host with a little of the guest weren't counted.", "The formation energy depends only on the difference between the two chemical potentials, and other pairs may give the same."], "on HSE06": ["Our DFT code then relaxed the perfect cell and three of the defect's structures in HSE06, on the same lattice but without dispersion forces. The perfect cell's atoms moved by up to 0.02 Å, which gained 0.14 eV, and the defect's structures were given the same moves beforehand. The valence-band top and the gap of 1.35 eV are HSE06's by our DFT code for the crystal's own cell, whose atoms were relaxed likewise, but on a k-mesh and with its symmetry kept. That narrowed the gap by 0.13 eV.", "At each structure's end our DFT code searched for a lower electronic state, with the net spin free. The atoms were held in that search, so it can miss a state that is lower only once they have moved. For the states that count it found none more than 0.03 eV lower.", "With r²SCAN+rVV10, VASP also relaxed the states that are stable or nearly so in a larger supercell, of 114 atoms whose images lie 13.8 Å apart, and corrected them likewise. That changed their energies by −0.01 eV at +1, +0.02 eV at 0 and +0.01 eV at −1. In that cell they and the perfect crystal were last relaxed with four k-points in place of one, which by itself changed their energies by up to 0.01 eV, except that a state with a trapped or a widely spread carrier kept one, and takes that change from a state without it. HSE06 wasn't run in that cell, and its energies at those charges are given the same changes. Any other charge takes the change of the nearest one that was repeated.", "As the Fermi level rises through the gap, the defect's charge goes from 0 to −1. (0/−1) is shallow: no deeper state of its hole was found, and a hydrogen-like model with a calculated band mass of 0.74 free-electron masses binds it by roughly 0.086 eV. No positive state was found to be stable in the gap (though the crossing (+1/−1) lies only 0.08 eV inside the valence band).", "Counting from the valence-band top, the study from r²SCAN+rVV10's energies, in HSE06's gap of 1.48 eV on r²SCAN's structure, has (0/−1) shallow, about 0.086 eV from the valence-band top by a hydrogen-like model.", "At a charge of −1, it has 3 Mo at 2.43 Å, where S had 3 Mo at 2.39 Å.", "The defect's own relaxation in HSE06 gained 0.01 eV at +1, 0.00 eV at 0 and 0.00 eV at −1.", "A shallow level's depth isn't the hybrid's own, since the model takes the mass and permittivity that the study in r²SCAN used."], "on DD-RSH-CAM": ["Our DFT code then relaxed the perfect cell and three of the defect's structures in DD-RSH-CAM, on the same lattice but without dispersion forces. The perfect cell's atoms moved by up to 0.02 Å, which gained 0.14 eV, and the defect's structures were given the same moves beforehand. The valence-band top and the gap of 1.38 eV are DD-RSH-CAM's by our DFT code for the crystal's own cell, whose atoms were relaxed likewise, but on a k-mesh and with its symmetry kept. That narrowed the gap by 0.11 eV. DD-RSH-CAM's share of exact exchange falls from 100% at short range to 8% at long range, which is the inverse of the crystal's electronic permittivity, and is half way between at 0.3 Å. Where a band edge is made of d levels whose shell isn't full, DD-RSH-CAM's gap can be far too wide: by 1 to 3 eV in the monoxides from MnO to NiO (Liu et al., 2020, J. Phys.: Condens. Matter 32, 015502). In our tests it is 0.7 eV too wide in TiO₂, whose shell is empty, and in LiCoO₂, whose cobalt has no moment, it is 6.5 eV where HSE06 gives 4.2.", "A carrier is widely spread in the hybrid. In so small a cell such a hole's exchange with itself and the size correction tend to make its level too deep, and it may really be shallow.", "At each structure's end our DFT code searched for a lower electronic state, with the net spin free. The atoms were held in that search, so it can miss a state that is lower only once they have moved. For the states that count it found none more than 0.03 eV lower.", "With r²SCAN+rVV10, VASP also relaxed the states that are stable or nearly so in a larger supercell, of 114 atoms whose images lie 13.8 Å apart, and corrected them likewise. That changed their energies by −0.01 eV at +1, +0.02 eV at 0 and +0.01 eV at −1. In that cell they and the perfect crystal were last relaxed with four k-points in place of one, which by itself changed their energies by up to 0.01 eV, except that a state with a trapped or a widely spread carrier kept one, and takes that change from a state without it. DD-RSH-CAM wasn't run in that cell, and its energies at those charges are given the same changes. Any other charge takes the change of the nearest one that was repeated.", "As the Fermi level rises through the gap, the defect's charge goes from 0 to −1. (0/−1) lies 0.09 eV above the valence-band top and 1.28 eV below the conduction-band bottom. No positive state was found to be stable in the gap (though the crossing (+1/0) lies only 0.15 eV inside the valence band).", "Counting from the valence-band top, the study from r²SCAN+rVV10's energies, in HSE06's gap of 1.5 eV, has (0/−1) shallow, about 0.086 eV from the valence-band top by a hydrogen-like model.", "At a charge of −1, it has 3 Mo at 2.43 Å, where S had 3 Mo at 2.39 Å. At a charge of 0, with one unpaired electron and 54% of the atoms' spin on one P and six Mo, it has 3 Mo at 2.41 Å, where S had 3 Mo at 2.39 Å.", "The defect's own relaxation in DD-RSH-CAM gained 0.01 eV at +1, 0.00 eV at 0 and 0.00 eV at −1. At a charge of 0 a carrier has a wide orbital, which in so small a cell gains up to 0.16 eV too much by exchange with itself, so it may be bound that much less."]}, "run_times": ["HSE06 single point, with a search for lower states, in our DFT code (54 atoms): 192 s on 8 vCPUs (AMD EPYC).", "HSE06 relaxation, with a search for lower states, in our DFT code, 4 runs (54 atoms): 106 to 660 s each on 8 vCPUs (AMD EPYC, Intel Xeon).", "HSE06 band edges of the host in our DFT code (6 atoms): 6 s on 16 vCPUs (AMD EPYC).", "HSE06 relaxation of the host's own cell in our DFT code (6 atoms): 13 s on 8 vCPUs (AMD EPYC).", "HSE06 band edges of the host in our DFT code (6 atoms): 16 s on 8 vCPUs (Intel Xeon).", "DD-RSH-CAM single point, with a search for lower states, in our DFT code (54 atoms): 242 s on 8 vCPUs (AMD EPYC).", "DD-RSH-CAM relaxation, with a search for lower states, in our DFT code, 4 runs (54 atoms): 112 to 628 s each on 8 vCPUs (AMD EPYC).", "DD-RSH-CAM band edges of the host in our DFT code (6 atoms): 6 s on 16 vCPUs (AMD EPYC).", "DD-RSH-CAM relaxation of the host's own cell in our DFT code (6 atoms): 11 s on 8 vCPUs (AMD EPYC).", "DD-RSH-CAM band edges of the host in our DFT code (6 atoms): 17 s on 8 vCPUs (Intel Xeon).", "HSE06 single point of a reference in our DFT code, 2 runs (4 to 32 atoms): 9 to 44 s each on 8 vCPUs (AMD EPYC).", "r²SCAN+rVV10 single point, with a search for lower states, in our DFT code, 2 runs (54 atoms): 58 to 63 s each on 8 vCPUs (AMD EPYC).", "r²SCAN+rVV10 single point of a reference in our DFT code, 2 runs (4 to 32 atoms): 9 to 10 s each on 8 vCPUs (Intel Xeon)."]}